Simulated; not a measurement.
{"formula": "NiFeO3", "space_group": "R3", "property": "refractive index and optical absorption", "method": {"name": "r²SCAN+U by independent particles, moved to HSE06's gap, without excitons, local fields, phonons or spin–orbit coupling", "program": "dft", "known_error": "We have no test on magnets, and in our tests on 54 other crystals with direct gaps over 1.2 eV, it missed the refractive index measured below the gap by 3% on average."}, "notes": ["The onsets share the error of HSE06's gap. In our tests on 44 magnetic insulators of 3d metals, HSE06 missed the measured gap, mostly an edge of absorption, by 0.7 eV on average, and was usually too wide.", "Coordinates of k are in the reciprocal axes of the conventional cell.", "The remaining notes are on the crystal's structure and ground state.", "In our tests on oxides, the gap in r²SCAN with a U missed measured ones by 0.5 eV on average, and was about as often too wide as too narrow.", "r²SCAN+U can choose the wrong magnetic order, or give one to a crystal that really has none."], "caution": "Some of these results are doubtful; see the notes after them.", "structure": {"cell": {"a": 4.979, "c": 13.539}, "sites": [["Ni", "3a", 0, 0, 0], ["Ni", "3a", 0, 0, 0.2924], ["Fe", "3a", 0, 0, 0.5001], ["Fe", "3a", 0, 0, 0.7983], ["O", "9b", -0.002, 0.7036, 0.893], ["O", "9b", 0.0065, 0.367, 0.0662]], "relaxed_in": "r²SCAN+U (U = 2.4 eV on Ni and 2.5 eV on Fe)", "starting_structure": "a calculated one from the Materials Project"}, "values": {"refractive_index_at_long_wavelengths": 3.11, "electronic_permittivity": 9.65, "refractive_index_at_589_nm": 3.4, "refractive_index_at_589_nm_by_polarisation": {"across c": 3.29, "along c": 3.64}, "birefringence_at_long_wavelengths": 0.092, "birefringence_at_589_nm": 0.352, "abbe_number": null, "onset_of_direct_absorption_at_1_per_μm_eV": 1.67, "onset_above_band_gap_eV": 0.12, "onset_of_direct_absorption_at_10_per_μm_eV": 1.72, "direct_absorption_at_589_nm_per_μm": 41, "efficiency_of_an_ideal_solar_cell_0.5_μm_thick_by_direct_absorption_percent": 26.7}, "ground_state": {"method": "r²SCAN+U", "program": "dft", "energy_above_hull_meV_per_atom": 93, "magnetic_order": "ferrimagnetic", "kind_of_order_is_decided_in_this_method": false}, "notes_on_the_results": {"notes": ["Every transition is moved up by 0.94 eV, which makes the least direct gap 1.67 eV, as in HSE06. The band gap in HSE06 is 1.55 eV, and without phonons nothing is absorbed between the two.", "The transition across r²SCAN+U's least direct gap, at a point near k = (0.27, 0.24, 0.3), is weak: its Kane energy 2|p|²/m is 0.06 eV, as a mean over polarisations (0.09 across c and 0.02 along c). No transition at that point up to 3.0 eV higher has a mean Kane energy of 1 eV. But absorption is strong just above that gap, so the transition across the least direct gap doesn't describe the edge.", "Up to 9 eV, the mean ε₂, smoothed, has peaks of 11 at 2.1 eV, 8.9 at 3.3 eV and 7.1 at 5.1 eV.", "Light of 589 nm lies above the direct gap, so the index there is the real part of a complex one, which we haven't tested and which can change fast with the wavelength. The mean index doesn't rise from 656 nm to 486, where it is 3.90 and 2.78, so it has no Abbe number.", "Sunlight (AM1.5G) offers 27.3 mA/cm² above the band gap of 1.55 eV, of which a film 500 nm thick on a mirror, with no reflection at its front, absorbs 23.3 by direct transitions. With only the radiative loss of a perfect absorber with that gap, a film's efficiency would be 26.7%. That is as uncertain as the absorption near the edge.", "The shift exceeds the gap that it corrects, so the strength of the absorption near the edge is uncertain. Where that absorption is strong, the index is uncertain too, even at long wavelengths. In a magnet one shift for all transitions is crude, and those within an ion's own shell, which colour many such crystals, are missing.", "The remaining notes are on the crystal's structure and ground state.", "The magnetic order is undecided, since the runs disagree on how the lowest states rank."]}, "run_times": {"this_property": ["HSE06 single point with band energies (10 atoms, 81 k-points, bands at 7 k-points, spin-polarised): 39 s on 16 vCPUs (AMD EPYC).", "r²SCAN+U single point with independent-particle optics, 2 runs (10 atoms, 432 k-points, spin-polarised): 2.1 min (1 k-point for the optics, 33 empty bands) and 15 min (45 empty bands) on 4 vCPUs (AMD EPYC).", "Together these used 77 vCPU-minutes."]}}